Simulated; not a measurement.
{"formula": "Cs2PdHg2H4", "space_group": "I4/mmm", "property": "effective masses", "method": {"name": "r²SCAN without spin–orbit coupling or phonons, as the bare bands' conductivity masses, averaged over each edge's carriers at 300 K", "program": "The DFT code and BoltzTraP2 26.3.1", "known_error": "In our tests against HSE06 with spin–orbit coupling, r²SCAN's mean masses were 8% off for the electrons of 12 semiconductors and 13% off for the holes of nine, which were mostly too light."}, "notes": ["A carrier's mass is the harmonic mean over directions.", "The distance to the next band is the least at one k-point, among the states within 0.1 eV of the edge.", "Spin–orbit coupling on its heavy atoms can change the masses markedly.", "Coordinates of k are in the reciprocal axes of the conventional cell.", "The remaining notes are on the crystal's structure and ground state.", "With spin–orbit coupling a gap in r²SCAN is usually too narrow, so it needn't be nearer the real one than the gap without."], "caution": "The crystal's structure or ground state is in some doubt; see the notes after the results.", "structure": {"cell": {"a": 7.125, "c": 8.621}, "sites": [["Cs", "4d", 0, 0.5, 0.25], ["Pd", "2a", 0, 0, 0], ["Hg", "4e", 0, 0, 0.3229], ["H", "8h", 0.1645, 0.1645, 0]], "relaxed_in": "r²SCAN", "starting_structure": "a calculated one from the Alexandria database"}, "values": {"electron_mass_mₑ": 0.15, "electron_masses_by_direction_mₑ": {"in the ab plane": 0.73, "along c": 0.056}, "electron_density_of_states_mass_mₑ": 1.2, "effective_density_of_conduction_states_at_300_K_per_cm3": 3.5e+19, "conduction_bottom_at": "near k = (0.32, 0.32, 0.5)", "distance_to_the_next_conduction_band_eV": 0.63, "hole_mass_mₑ": 0.13, "hole_masses_by_direction_mₑ": {"in the ab plane": 6.1, "along c": 0.045}, "hole_density_of_states_mass_mₑ": 1.9, "effective_density_of_valence_states_at_300_K_per_cm3": 6.8e+19, "valence_top_at": "near k = (0.13, 0.03, 0.46)", "distance_to_the_next_valence_band_eV": 2.56}, "ground_state": {"method": "r²SCAN", "program": "dft", "energy_above_hull_meV_per_atom": 54, "magnetic_order": "none"}, "notes_on_the_results": {"notes": ["The remaining notes are on the crystal's structure and ground state.", "Without spin–orbit coupling, a narrow gap in r²SCAN of a compound of Sb, Te, Hg or Tl can be too wide as well as too narrow."]}, "run_times": {"this_property": ["r²SCAN single point with band energies, 2 runs (9 atoms, 5×5×5 k-mesh): 12 s (bands at 36 k-points) and 13 s (bands at 1 k-point) on 4 vCPUs (Intel Xeon).", "r²SCAN single point with band energies, 5 runs (9 atoms, 5×5×5 k-mesh): from 5 s (bands at 147 k-points) to 21 s (bands at 320 k-points) on 16 vCPUs, summing to 57 s.", "BoltzTraP2, band interpolation and Boltzmann transport (9 atoms, 2 bands, 653 irreducible k-points): 13 s on 4 vCPUs (AMD EPYC).", "Together these used 18 vCPU-minutes."]}}